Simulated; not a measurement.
{"formula": "CeNi4B", "space_group": "P6/mmm", "property": "orbital make-up of the electronic states", "method": {"name": "r²SCAN, with Löwdin's projections of the states", "program": "our DFT code", "known_error": "In our tests on 61 crystals, our DFT code and VASP agreed within 0.05 eV on a centre and 1 point on a share nine times in ten, but another choice of orbitals often changes a share by 10 to 60% of itself, and typically moves a centre by 0.1 eV, or by 0.3 for an early metal's d and 0.7 for a metal's p."}, "notes": ["Our DFT code projects the states on free atoms' orbitals, made orthogonal by Löwdin's method, and our own script averages over energy, so counts and shares are approximate.", "A shell's centre is the mean energy of the middle 80% of its filled states, over all its element's atoms, and its marks are the means around their 10% and 90% points. Its count includes its share of the bonds, so a formally empty shell has one too.", "Energies are from the Fermi level, and states are counted down to −12 eV, or −17 for Ce 5d and B 2p. A shell may have gaps between its marks, so its centre is a mean and needn't be a level. Weight in a distant band can pull a mark far out, and the centre too.", "Densities of states are of both spins, and are converged to about 5%, except beside narrow peaks and in dips. Those at the Fermi level are averaged over about 0.1 eV, so beside a steep edge they take in its tail.", "The rest of the states lies in shells that aren't named, such as most elements' outer s, or in no orbital, as between the atoms. Most metals' empty p shells aren't projected on, so their neighbours' counts and shares take in part of that weight.", "The d shell of Ce is wide enough to take in part of the neighbours' states, so its weight in the filled states and at the Fermi level can be too high.", "These states are calculated without spin–orbit coupling, which would split Ce 4f.", "The remaining notes are on the crystal's structure and ground state.", "A real form can lie above another if it is made at high pressure or temperature. DFT can also misrank two forms, as r²SCAN puts rutile above anatase, and hcp Co above bcc.", "r²SCAN leaves the 4f electron of trivalent Ce at the Fermi level, which can make an insulator a metal. A partly filled 4f shell has several states in r²SCAN, and a calculation can end in one that is up to 0.1 eV per atom above the lowest."], "caution": "The crystal's structure or ground state is in some doubt; see the notes after the results.", "structure": {"cell": {"a": 4.957, "c": 6.965}, "sites": [["Ce", "1a", 0, 0, 0], ["Ce", "1b", 0, 0, 0.5], ["Ni", "2c", "1/3", "2/3", 0], ["Ni", "6i", 0.5, 0, 0.2913], ["B", "2d", "1/3", "2/3", 0.5]], "relaxed_in": "r²SCAN", "starting_structure": "a calculated one from the Materials Project"}, "values": {"filled_shells": {"Ce 5d": {"electrons_per_atom": 2.7, "centre_eV": -3.21, "lower_mark_eV": -6.7, "upper_mark_eV": -0.8}, "Ce 4f": {"electrons_per_atom": 1.1, "centre_eV": -1.21, "lower_mark_eV": -3.3, "upper_mark_eV": -0.1}, "Ni 3d": {"electrons_per_atom": 8.8, "centre_eV": -2.33, "lower_mark_eV": -4.1, "upper_mark_eV": -0.9}, "B 2p": {"electrons_per_atom": 2.6, "centre_eV": -4.38, "lower_mark_eV": -6.6, "upper_mark_eV": -1.3}}, "states_at_the_fermi_level_per_eV_per_atom": 0.78, "mean_states_per_eV_per_atom_in_ranges_from_the_fermi_level": {"−1.5 to 0 eV": 1.15, "−0.3 to 0 eV": 0.59, "0 to 0.3 eV": 1.14, "0 to 1.5 eV": 1.95}, "shares_at_the_fermi_level_percent": {"Ni 3d": 40, "Ce 4f": 34, "Ce 5d": 9, "B 2p": 7, "the rest": 10}, "states_at_the_fermi_level_per_eV_per_atom_of_its_element": {"Ce 5d": 0.44, "Ce 4f": 1.61, "Ni 3d": 0.46, "B 2p": 0.32}}, "ground_state": {"method": "r²SCAN", "program": "our DFT code", "energy_above_hull_meV_per_atom": 8, "magnetic_order": "antiferromagnetic", "kind_of_order_is_decided_in_this_method": false}, "notes_on_the_results": {"notes": ["Within 1.5 eV of the Fermi level the density of states, per eV and atom and averaged over about 0.1 eV, is highest (5.02) at +0.65 eV. It stays above half of that from +0.48 to +0.88 eV. Within 1.5 eV of the Fermi level it is lowest (0.49) at −0.25 eV.", "The remaining notes are on the crystal's structure and ground state.", "The crystal lies 8 meV per atom above another structure of this formula, one built by analogy with a form of NdNi₄B, in space group Imma.", "The magnetic order is undecided, since the lowest states are too close to rank with confidence. DFT often gives a metal weak moments that the real one lacks, so this one's may not be real."]}, "run_times": {"this_property": ["Our DFT code, r²SCAN single point with density of states (24 atoms, 192 k-points, 1,125-point k-mesh for the density of states, spin-polarised): 82 s on 16 vCPUs (AMD EPYC)."]}}